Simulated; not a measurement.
{"formula": "CoCl2", "space_group": "R-3m", "property": "the electronic permittivity and Born charges in a chosen functional, on the same structure", "method": {"name": "the electrons' response, starting from the crystal as relaxed in r²SCAN+U+rVV10 (U = 2.3 eV on Co)", "program": "our DFT code", "settings": {"functional": "hse06"}, "run_in": "HSE06", "by_quantity": ["birefringence: HSE06, on the structure from r²SCAN+U+rVV10, of the electrons alone, at long wavelengths; in size", "electronic permittivity: HSE06, on the structure from r²SCAN+U+rVV10", "refractive index: HSE06, on the structure from r²SCAN+U+rVV10, of the electrons alone, at long wavelengths"], "in_general": "Perturbation theory in the chosen functional, with no U, gives the electrons' response to a uniform field, with local fields and exchange and correlation. The structure and magnetic order stay the ground state's, so a difference between functionals is the electrons' alone. Against about 20 crystals' measurements, the mean permittivity in PBEsol was typically 10% high, in r²SCAN 4% high and in HSE06 2% off, more at narrow gaps. Our DFT code, or in a repeat VASP, gives the permittivity and the Born charges, and our own scripts impose the crystal's symmetry and the charges' sum rule, and take square roots for the indices."}, "caution": "Some of these results are doubtful; see the notes after them.", "values": {"electronic_permittivity_in_HSE06": 3.41, "refractive_index_in_HSE06": 1.848, "birefringence_in_HSE06": 0.192}, "structure": {"cell": {"a": 3.555, "c": 17.177}, "sites": [["Co", "3a", 0, 0, 0], ["Cl", "6c", 0, 0, 0.2559]], "relaxed_in": "r²SCAN+U+rVV10 (U = 2.3 eV on Co)", "starting_structure": "a measured one from the Crystallography Open Database"}, "notes_on_the_results": {"notes": ["Our DFT code calculated the response to a field by perturbation theory in HSE06, on the structure from r²SCAN+U+rVV10, in its magnetic order. The field's k-mesh was a little too coarse. So the response is corrected by half of the change that PBEsol+U shows from that mesh to a converged one, since HSE06's electronic permittivity changed by about that share in our tests. Uncorrected, its mean is 3.37.", "Electronic permittivity ε∞, with the ions held: 3.65 in the plane of a and b and 2.95 along c, with a mean of 3.41. Well below the gap and above the vibrations, the mean gives a refractive index of 1.848, and the birefringence is 0.192, with the lower index for a field along c.", "Born charges in e, as means over directions: Co +2.00 (principal values +1.35, +2.33 and +2.33), Cl −1.00 (principal values −1.17, −1.17 and −0.67)."], "on_the_method": {"caveats": ["Our DFT code calculated the response to a field by perturbation theory in HSE06, on the structure from r²SCAN+U+rVV10, in its magnetic order. The field's k-mesh was a little too coarse. So the response is corrected by half of the change that PBEsol+U shows from that mesh to a converged one, since HSE06's electronic permittivity changed by about that share in our tests."]}}, "run_times": {"this_calculation": ["Our DFT code, HSE06 single point (6 atoms, 16 k-points, spin-polarised): 9 s on 16 vCPUs (Intel Xeon).", "Our DFT code, HSE06 DFPT permittivity and Born charges with their ground state (6 atoms, 16 k-points, spin-polarised): 1.9 min on 16 vCPUs (Intel Xeon).", "Our DFT code, PBEsol+U single point, 5 runs (6 atoms, spin-polarised): from 4 s (100 k-points) to 32 s (432 k-points) on 4 vCPUs (Intel Xeon), summing to 51 s.", "Our DFT code, PBEsol+U search for the lowest filling of the orbitals, 2 runs (6 atoms, 16 k-points, spin-polarised, light settings): 3 to 4 s each on 4 vCPUs (Intel Xeon).", "Our DFT code, PBEsol+U single point with band energies, 2 runs (6 atoms, 432 k-points, spin-polarised): 36 s (bands at 21 k-points) and 49 s (bands at 61 k-points) on 4 vCPUs (Intel Xeon).", "Our DFT code, PBEsol+U DFPT permittivity and Born charges with their ground state, 2 runs (6 atoms, spin-polarised): 62 s (16 k-points) and 6.4 min (128 k-points, 128-point k-mesh for the field's response in a reduced basis, 576-point k-mesh for the sum of the electric susceptibility) on 4 vCPUs (Intel Xeon).", "Together these used 72 vCPU-minutes."]}}